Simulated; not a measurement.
{"film": "amorphous In–Ga–Zn oxide (In:Ga:Zn = 10:1:1)", "defect": "one added H", "series": "Added H atoms in amorphous In–Ga–Zn oxide (In:Ga:Zn = 10:1:1), from site to site", "method": "Plane-wave PAW DFT in our DFT code, at the one k-point (¼, ¼, ¼) and at the film's own fixed lattice. r²SCAN found the structures, with the middle of a smooth cutoff at 330 eV in the searches and then at 540 eV. HSE06, DD-PBE0 and HISS are single points at those structures, at 510 eV. DD-PBE0 has 1/ε∞ = 0.25 of exact exchange, by the film's calculated ε∞, and HISS is a double range-separated hybrid. An even number of electrons was relaxed without spin, and then tested for a lower magnetic state in r²SCAN, but in the hybrids only at saddles with a narrow gap. \"HSE06, relaxed\" is no single point, but has each structure converged again in HSE06. At each charge DFT relaxed starting structures about the site, and for a full shell that stayed there a learned potential proposed more. The lowest form at the site was taken, which needn't be the lowest in the cell. Where hops were searched, it then settled, step by step, into any lower minimum that it reaches with its electrons kept, either over less than 0.2 eV or, if that minimum is no hop away, by a way no higher than its lowest hop. Values are for the settled form unless they say otherwise. H was searched throughout one sphere, of radius 3.5 Å about an O, so its forms lie at different places. At +1 it's a hydroxyl. At −1 it was searched as H⁻ on metal, and separately as a hydroxyl beside two electrons that metals trap within 4.2 Å of the H, and a level takes the lower of those in each method unless it says otherwise. That second search mostly began by drawing two metals together as the O between them made way. It had no learned potential, hops or settling, so how fast its form arises is unknown, and charge 0 wasn't started from it. A formation energy has the Fermi level at the conduction edge, counts O from ½O₂ and H from ½H₂ at rest, and has Kumagai and Oba's correction for a charge's images. A level (q/q′) is the Fermi level at which those charges tie. Levels are counted from the same method's conduction edge in the perfect cell, with its atoms at rest, so a negative one is in the gap and a positive one in the band. That edge is at Γ, from a 2×2×2 mesh. Electrons that spread over more than a quarter of the atoms are the band's, and give no value. Atoms' shares and charges, lengths and harmonic wavenumbers are r²SCAN's. A free energy adds the ideal gas and three modes for each atom that comes or goes, and no other change in the film's vibrations or edges. To see whether the glass itself had relaxed, each full shell's form was undone, with any missing O put back in the best of up to 25 holes. A form one hop away wasn't, and may include such a gain. It's the end of one of the lowest few hops, and others may end lower. In, Ga and Zn count as bonded to O within 2.65, 2.35 and 2.5 Å, and to H within 2.45, 2.2 and 2.25. A bond to O is broken or made if it passes that by 0.15 Å on both sides. Coordinates are in Å from the O, the vacant site, the H or the middle of two H.", "film's_making": "The film is modelled by 7 cubic, periodic and stoichiometric cells of 177 atoms, with no surface and no hydrogen of their own. A learned potential cooled each from a melt, at 30 K/ps from 1,900 to 700 K, at no pressure. Most compositions were cooled more slowly, but those like this one then tend to crystallise. 1 more of this film's cells was dropped for beginning to crystallise. r²SCAN relaxed the cells to zero pressure, though a cube keeps a shear stress of about 1 GPa, and aged them: it put a vacancy (neutral, and +2) or a proton at each O, or a hydride beside each metal atom, relaxed, undid that and relaxed again, and kept any form that was over 0.04 eV lower with no O–O or metal–metal bond. A wider search can still find lower ones. A sputtered or ALD film isn't made so, and its structure may differ.", "known_errors": "At 34 sites r²SCAN's search was repeated with twice the effort and another seed. Of their 60 forms, 49 kept their energy within 0.05 eV. Seven came out lower, by up to 0.4 eV (about 30% of r²SCAN's gap), and four higher, by up to 0.75. Forms in five compositions were relaxed again in cells eight times as large, in r²SCAN at the lower cutoff and with no new search. Some bare vacancies then gave their electrons to the band, and fell by 0.4 to 1.5 eV (30% of r²SCAN's gap or more), so the small cell can hold forms that a film wouldn't. They were all three neutral ones whose filled level lay within 0.3 eV of the conduction edge, three of 13 from there to 0.7, and seven of nine at +1 within 0.6, but none of 13 deeper forms. With electrons kept at the defect, 39 levels moved by 0.05 eV (root mean square; 4% of that gap), and 81 formation energies by 0.06, but 20 others, in which more than five atoms move over 0.5 Å, by 0.18 (15%). At the same structures, 16 r²SCAN levels differed in VASP by 0.04 eV, and 40 formation energies by 0.07 (root mean squares; 3 and 5% of the gap). From each method's conduction edge, 29 levels lay on average 0.57 eV higher in r²SCAN than in the RPA with G₀W₀'s edge, and 0.40 higher in HSE06 (19 and 14% of G₀W₀'s gap). DD-PBE0's and HISS's differed from the RPA's by 2 and 5% of it (root mean squares), though their gaps are 17% wider. Those tests were made before the hydroxyl was searched at −1. With about twice the starts its energy stayed within 0.05 eV at 17 of 24 sites, fell at six, by up to 0.3 eV (about 25% of r²SCAN's gap), and rose at one, by 0.4. A site then also starts from the whole cell's other minima, which lowered about one in eight, by a median of 0.3 eV and up to 1.2. Others may be missed by as much. In cells eight times as large, 20 forms with two electrons trapped beside one H were relaxed again too. Five of the nine whose filled level lay over r²SCAN's conduction edge or within 0.3 eV of it gave them to the band, but none of 11 deeper ones. With their electrons kept, their levels moved by 0.05 eV (root mean square; 3% of r²SCAN's gap). With the hydroxyl, 13 r²SCAN levels differed in VASP by 0.02 eV (2% of the gap), and 11 lay on average 0.57 eV over the RPA's, HSE06's 0.36 over, DD-PBE0's 0.04 under and HISS's 0.06 over (19, 12, 1 and 2% of G₀W₀'s gap). The correction for images puts its whole charge at the H, which by a model of two point charges lowers its level by about 0.02 eV.", "lab_check": "We found no measured thermodynamic level or formation energy of this defect in an amorphous film, so those and their trends with composition are unchecked. r²SCAN and HSE06 make H a shallow donor in crystalline ZnO, In₂O₃ and β-Ga₂O₃, as H or muonium is observed to be, while DD-PBE0 and HISS put its (+1/−1) level 0.3 eV under β-Ga₂O₃'s conduction edge. In dense amorphous InGaZnO₄ each method makes the lowest H⁺ stabler than the lowest H⁻ up to the conduction edge, in all eight cells, and in HSE06 no neutral atom was stable at any of 58 sites, as measured carriers and muons imply. A hydroxyl beside two trapped electrons, which was searched after that check, is stabler than the cell's lowest H⁺ at the edge in one of them in DD-PBE0 and HISS, and in none in r²SCAN or HSE06. With no bar set, H⁻'s filled level there (at the 50 or so sites where it stood out from the valence band) was on average 27% shallower in HSE06 than a measured state that grows with H but may be OH's, and 3 to 6% deeper in HISS and DD-PBE0. Five of hydrogen's harmonic wavenumbers in crystalline ZnO and In₂O₃ were 5.3% from measured ones in r²SCAN (root mean square, with the stretches' anharmonicity taken out), which just misses our bar of 5%. HSE06's gap of amorphous InGaZnO₄ is 21% under measured ones, and DD-PBE0's and HISS's are 8 to 9% over.", "cell": {"atoms": "In60 Ga6 Zn6 O105", "side_Å": 13.43, "film's_density_g/cm³": 6.57}, "site": "cell 7, site 128, an O that was chosen at random, apart from its cell's others", "cell's_gap_eV": {"r²SCAN": 1.16}, "calculated_static_permittivity_in_the_correction": 14.6, "charges": [{"charge": "+1", "starting_structures": "51, of which 11 went to another place or bonding", "hydrogen_is": "a hydroxyl", "hydrogen": [{"nearest_O_Å": 0.966, "next_O_Å": 2.52, "between_those_O_Å": 3.41, "nearest_O's_metals": "In at 2.14 Å (5 O), In at 2.17 Å (6 O)", "Bader_charge_e": 0.6}], "from_the_chosen_site_Å": 3.49, "film's_change": {"furthest_move": "Ga by 2.13 Å", "move_over_0.5_Å": "1 Ga, 3 In and 5 O", "bonds_broken": "5 In–O and 3 Ga–O", "bonds_made": "3 In–O and 2 Ga–O"}, "atoms_within_3.5_Å_xyz": "H 0.00 0.00 0.00; O 0.18 -0.79 0.52; O -1.16 2.21 -0.38; In -0.28 -2.79 -0.20; Zn 0.64 2.73 -0.21; In 1.60 -1.16 2.08; O -0.50 0.59 -2.81; O 2.51 -0.20 -1.80; O -3.13 -0.43 -0.42; Ga -2.89 -1.26 1.17", "H's_wavenumbers_cm⁻¹": [3732, 847, 404], "formation_energy_eV": {"r²SCAN": -1.23}, "of_which_the_images'_correction_in_r²SCAN_eV": 0.07, "a_lower_form_one_hop_away": {"hop": "the proton moves to another O", "barrier_in_r²SCAN_eV": 0.79, "formation_energy_eV": {"r²SCAN": -1.46}}}, {"charge": "0", "searched_without": "any start from the hydroxyl beside trapped electrons, which with one electron may be a form too, and the lowest", "starting_structures": "2, of which 2 gave electrons to the conduction band", "no_form": "r²SCAN found none here, and the hybrids weren't tried."}, {"charge": "−1", "searched_as": "H⁻ on metal", "starting_structures": "45, of which 2 went to another place or bonding and 6 gave electrons to the conduction band", "hydrogen_is": "H on metal", "hydrogen": [{"nearest_O_Å": 2.56, "its_metals": "Ga at 1.63 Å (4 O)", "Bader_charge_e": -0.46}], "from_the_chosen_site_Å": 2.34, "film's_change": {"furthest_move": "O by 0.61 Å", "move_over_0.5_Å": "1 O"}, "atoms_within_3.5_Å_xyz": "H 0.00 0.00 0.00; Ga -1.04 0.84 -0.93; O 1.86 -0.81 1.56; O -2.58 -0.17 -0.37; O -0.66 2.55 -0.09; O -0.21 0.31 -2.67; O 2.09 1.57 -1.00; In 0.50 0.38 2.82; In 3.12 0.11 0.16; Zn 1.75 0.26 -2.66; O -1.09 -2.62 -1.63; O -1.37 1.35 2.65; In 1.33 2.99 0.47; In 0.87 -2.67 1.78; O 1.89 1.83 2.12", "H's_wavenumbers_cm⁻¹": [1617, 730, 611], "highest_filled_Kohn–Sham_level_with_over_8%_on_H,_where_near_or_over_the_valence_edge_eV": {"r²SCAN": -0.91}, "formation_energy_eV": {"r²SCAN": 1.54}, "of_which_the_images'_correction_in_r²SCAN_eV": 0.09, "to_add_for_a_free_energy_eV": {"for its H, against 0.05 bar of H₂": {"100 °C": 0.3}}}, {"charge": "−1", "searched_as": "a hydroxyl beside two trapped electrons", "starting_structures": "98, of which 55 gave electrons to the conduction band, 4 trapped their charge elsewhere in the film and 2 went to another place or bonding. The structure given was relaxed from a minimum of another search in this cell", "hydrogen_is": "a hydroxyl", "hydrogen": [{"nearest_O_Å": 0.978, "next_O_Å": 2.1, "between_those_O_Å": 3.05, "nearest_O's_metals": "In at 2.20 Å (5 O), In at 2.25 Å (5 O), In at 2.50 Å (4 O)", "Bader_charge_e": 0.58}], "trapped_electrons": {"of_the_highest_filled_level": "In with 3 O has 20% (and gains 0.71 e), In with 4 O has 11% (and gains 0.36 e)", "closest_of_those_metals": "In–In at 2.77 Å, against 3.13 in the perfect film"}, "from_the_chosen_site_Å": 2.31, "film's_change": {"furthest_move": "O by 1.42 Å", "move_over_0.5_Å": "2 O", "bonds_broken": "4 In–O", "bonds_made": "2 In–O"}, "atoms_within_3.5_Å_xyz": "H 0.00 0.00 0.00; O 0.83 0.00 0.52; O -1.94 0.41 -0.70; Ga -1.01 1.75 -1.57; In 0.91 -2.01 1.39; In 0.55 1.09 2.47; O -0.86 -1.88 -2.12; O -0.30 2.96 -0.41; O -0.17 -0.94 2.97; In -2.84 1.06 1.12; O 0.00 1.10 -3.04; In 3.17 0.70 0.01; O -0.65 -3.13 0.70; O -1.26 2.07 2.22; O 2.00 -2.80 -0.26; O 2.37 2.20 -1.32", "H's_wavenumbers_cm⁻¹": [3498, 901, 756], "trapped_electrons'_Kohn–Sham_level_eV": {"r²SCAN": -0.53}, "formation_energy_eV": {"r²SCAN": 0.82}, "of_which_the_images'_correction_in_r²SCAN_eV": 0.08, "to_add_for_a_free_energy_eV": {"for its H, against 0.05 bar of H₂": {"100 °C": 0.44}}, "relaxed_at_+1,_in_r²SCAN_at_the_lower_cutoff": {"over_the_form_given_at_+1_eV": 0.9, "film's_furthest_atom_from_its_first_place_Å": 0.72}}], "level_(+1/−1)_from_the_conduction_edge_eV": {"r²SCAN": 1.02}, "that_level_with_each_form_at_−1_eV": {"searched as H⁻ on metal": {"r²SCAN": 1.38}, "searched as a hydroxyl beside two trapped electrons": {"r²SCAN": 1.02}}, "stable_charge_at_the_conduction_edge,_before_any_hop": {"r²SCAN": "+1"}, "those_methods_agree_on_it": true, "repeats": [{"method": "Exact exchange with RPA correlation in our DFT code, on r²SCAN's orbitals, with a screening cutoff of 200 eV and at the same k-point and structures. The program warns of so coarse a mesh, but in one InGaZnO₄ cell a 2×2×2 one moved a level and two barriers by under 0.01 eV (about 1% of a barrier). The gap and the edge are G₀W₀'s, on r²SCAN, with a 2×2×2 mesh and a screening cutoff of 100 eV, and the images' correction is r²SCAN's.", "cell's_gap_eV": 2.36, "level_(+1/−1)_with_the_first_form_at_−1,_from_the_conduction_edge_eV": 1.02}], "notes": ["At charge +1, the film doesn't go back once the defect is undone, but in r²SCAN stays 0.93 eV over where it began.", "In the first form at −1, relaxing in HSE06 led to another structure, with a move of 0.6 Å, so that has no value.", "HSE06's relaxation of the perfect film moved an atom by 0.6 Å, so its formation energies may include a change of the film's own."], "note_on_the_runs": "A run of rough relaxations has up to four, with the time of all and the steps of the longest.", "run_times": ["rough r²SCAN relaxations of a search, in our DFT code, 27 runs (177 to 178 atoms): 49 to 681 s each on 8 vCPUs (AMD EPYC, Intel Xeon).", "relaxations with a learned potential, and not DFT, 2 runs (178 atoms): 10 to 11 s each on one shared H100.", "rough r²SCAN relaxations of a search, in our DFT code, 31 runs (177 to 178 atoms): 137 to 1,625 s each on 4 vCPUs (AMD EPYC, Intel Xeon).", "r²SCAN relaxation and single point, in our DFT code, 4 runs (177 to 178 atoms): 248 to 725 s each on 8 vCPUs (AMD EPYC, Intel Xeon).", "single points in HSE06, DD-PBE0, HISS, with the search for lower states, in our DFT code, 3 runs (178 atoms): 41 to 46 s each on one H100.", "HSE06 relaxation and single point, in our DFT code, 3 runs (178 atoms): 30 to 43 s each on one H100.", "r²SCAN force constants by finite differences, in our DFT code, 3 runs (178 atoms): 348 to 969 s each on 8 vCPUs (AMD EPYC, Intel Xeon).", "the molecule H₂ in each method, in our DFT code (2 atoms): 65 s on one H200.", "single point with r²SCAN, then GW, in our DFT code (177 atoms): 49 s on one H100.", "single point with r²SCAN, then the RPA, in our DFT code, 2 runs (178 atoms): 376 to 387 s each on one H100.", "rough r²SCAN relaxations of a search, in our DFT code (177 atoms): 9 s on one H200.", "r²SCAN relaxation and single point, in our DFT code (177 atoms): 16 s on one H200.", "single points in HSE06, DD-PBE0, HISS, with the search for lower states, in our DFT code (177 atoms): 48 s on one H200.", "HSE06 relaxation and single point, in our DFT code (177 atoms): 28 s on one H200.", "single points in r²SCAN, HSE06, DD-PBE0, HISS, with the search for lower states, in our DFT code (177 atoms): 148 s on one H200.", "single points in HSE06, with the search for lower states, in our DFT code (177 atoms): 44 s on one H200."]}